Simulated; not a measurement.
{"series": "A metal's adatom takes a ligand from the terrace and desorbs (the metal and its face: Mo on Mo(110); the atoms of that element that it already has: 1; its other ligands, which are O atoms: 2; the atoms of that element on the cell's terrace: 1)", "what_changes": "the element that it takes", "about": "These values are gathered from the members' own records, and the series may have further members that aren't given here. A pair of members is compared in the methods that have both. The methods disagree on it if two put it in opposite orders, each by more than any stated margin, and it's otherwise too close to tell if one is within that margin. Signs are counted likewise. A percentage is null where the mean size is within the margin. Agreement between methods doesn't show that they're right.", "quantities": [{"quantity": "the barrier to the ligand's uptake, from the lowest earlier minimum, in eV", "methods_and_checks": ["Plane-wave PAW DFT on slabs in the DFT code, with no zero-point terms. A learned potential proposed the structures, r²SCAN+rVV10 converged them, and any other method is a single point on those. This sort of step hasn't been checked against measurements. In a related check of 14 measured bonds of H, O, Cl and I atoms to metals, r²SCAN+rVV10 overbound by a mean 12% (28% in the four with a halogen), where RPBE erred by 5%. RPBE has no dispersion term, so can put a state that dispersion binds, as it does a large adsorbed molecule, far too high. The methods' agreement is therefore also counted without it. Each member's path starts from just one arrangement. So a difference of several tenths of an eV, or as much as a barrier itself, may only reflect the side from which the ligand comes, or a missed path."], "members": [{"member": "F", "note": "One of its adsorbed product's ligands still sits in a hollow of the terrace. The barrier counts from before a move of 2.7 Å to the path's start, whose own saddle wasn't located. Its path ends 0.23 eV above the lowest adsorbed product found. ", "r²SCAN+rVV10": 0.84, "rev-vdW-DF2": 0.81, "RPBE": 0.74}, {"member": "Cl", "note": "One of its adsorbed product's ligands still sits in a hollow of the terrace. The barrier counts from before a move of 1.7 Å to the path's start, whose own saddle wasn't located. ", "r²SCAN+rVV10": 0.69, "rev-vdW-DF2": 0.66, "RPBE": 0.76}], "agreement": {"margin": 0.03, "all methods but RPBE": {"on_each_member's_sign": {"agree": 2, "disagree": 0}, "on_each_pair's_order": {"agree": 1, "disagree": 0}}, "all methods": {"on_each_member's_sign": {"agree": 2, "disagree": 0}, "on_each_pair's_order": {"agree": 0, "disagree": 0, "too_close_to_tell": 1}}, "rev-vdW-DF2 against r²SCAN+rVV10": {"on_each_member's_sign": {"agree": 2, "disagree": 0}, "on_each_pair's_order": {"agree": 1, "disagree": 0}, "mean_difference": -0.03, "mean_absolute_difference_as_percent_of_the_mean_size": 3.9, "mean_absolute_difference_in_changes_between_members_as_percent_of_their_mean_size": 0.0}, "RPBE against r²SCAN+rVV10": {"on_each_member's_sign": {"agree": 2, "disagree": 0}, "on_each_pair's_order": {"agree": 0, "disagree": 0, "too_close_to_tell": 1}, "mean_difference": -0.015, "mean_absolute_difference_as_percent_of_the_mean_size": 11.1, "mean_absolute_difference_in_changes_between_members_as_percent_of_their_mean_size": 113.3}}}, {"quantity": "the reaction energy of the ligand's uptake, to the lowest adsorbed product found, in eV", "methods_and_checks": ["Plane-wave PAW DFT on slabs in the DFT code, with no zero-point terms. A learned potential proposed the structures, r²SCAN+rVV10 converged them, and any other method is a single point on those. This sort of step hasn't been checked against measurements. In a related check of 14 measured bonds of H, O, Cl and I atoms to metals, r²SCAN+rVV10 overbound by a mean 12% (28% in the four with a halogen), where RPBE erred by 5%. RPBE has no dispersion term, so can put a state that dispersion binds, as it does a large adsorbed molecule, far too high. The methods' agreement is therefore also counted without it."], "members": [{"member": "F", "note": "One of its adsorbed product's ligands still sits in a hollow of the terrace.", "r²SCAN+rVV10": 0.45, "rev-vdW-DF2": 0.34, "RPBE": 0.21}, {"member": "Cl", "note": "One of its adsorbed product's ligands still sits in a hollow of the terrace.", "r²SCAN+rVV10": 0.51, "rev-vdW-DF2": 0.44, "RPBE": 0.49}], "agreement": {"margin": 0.03, "all methods but RPBE": {"on_each_member's_sign": {"agree": 2, "disagree": 0}, "on_each_pair's_order": {"agree": 1, "disagree": 0}}, "all methods": {"on_each_member's_sign": {"agree": 2, "disagree": 0}, "on_each_pair's_order": {"agree": 1, "disagree": 0}}, "rev-vdW-DF2 against r²SCAN+rVV10": {"on_each_member's_sign": {"agree": 2, "disagree": 0}, "on_each_pair's_order": {"agree": 1, "disagree": 0}, "mean_difference": -0.09, "mean_absolute_difference_as_percent_of_the_mean_size": 18.8, "mean_absolute_difference_in_changes_between_members_as_percent_of_their_mean_size": 66.7}, "RPBE against r²SCAN+rVV10": {"on_each_member's_sign": {"agree": 2, "disagree": 0}, "on_each_pair's_order": {"agree": 1, "disagree": 0}, "mean_difference": -0.13, "mean_absolute_difference_as_percent_of_the_mean_size": 27.1, "mean_absolute_difference_in_changes_between_members_as_percent_of_their_mean_size": 366.7}}}, {"quantity": "the desorption energy of the lowest adsorbed product found, in eV", "methods_and_checks": ["Plane-wave PAW DFT on slabs in the DFT code, with no zero-point terms. A learned potential proposed the structures, r²SCAN+rVV10 converged them, and any other method is a single point on those. This sort of step hasn't been checked against measurements. In a related check of 14 measured bonds of H, O, Cl and I atoms to metals, r²SCAN+rVV10 overbound by a mean 12% (28% in the four with a halogen), where RPBE erred by 5%. RPBE has no dispersion term, so can put a state that dispersion binds, as it does a large adsorbed molecule, far too high. The methods' agreement is therefore also counted without it."], "members": [{"member": "F", "note": "One of its adsorbed product's ligands still sits in a hollow of the terrace.", "r²SCAN+rVV10": 4.54, "rev-vdW-DF2": 4.06, "RPBE": 2.5}, {"member": "Cl", "note": "One of its adsorbed product's ligands still sits in a hollow of the terrace.", "r²SCAN+rVV10": 5.57, "rev-vdW-DF2": 4.99, "RPBE": 2.86}], "agreement": {"margin": 0.03, "all methods but RPBE": {"on_each_member's_sign": {"agree": 2, "disagree": 0}, "on_each_pair's_order": {"agree": 1, "disagree": 0}}, "all methods": {"on_each_member's_sign": {"agree": 2, "disagree": 0}, "on_each_pair's_order": {"agree": 1, "disagree": 0}}, "rev-vdW-DF2 against r²SCAN+rVV10": {"on_each_member's_sign": {"agree": 2, "disagree": 0}, "on_each_pair's_order": {"agree": 1, "disagree": 0}, "mean_difference": -0.53, "mean_absolute_difference_as_percent_of_the_mean_size": 10.5, "mean_absolute_difference_in_changes_between_members_as_percent_of_their_mean_size": 9.7}, "RPBE against r²SCAN+rVV10": {"on_each_member's_sign": {"agree": 2, "disagree": 0}, "on_each_pair's_order": {"agree": 1, "disagree": 0}, "mean_difference": -2.38, "mean_absolute_difference_as_percent_of_the_mean_size": 47.0, "mean_absolute_difference_in_changes_between_members_as_percent_of_their_mean_size": 65.0}}}, {"quantity": "the reaction energy, to the product in the gas, in eV", "methods_and_checks": ["Plane-wave PAW DFT on slabs in the DFT code, with no zero-point terms. A learned potential proposed the structures, r²SCAN+rVV10 converged them, and any other method is a single point on those. This sort of step hasn't been checked against measurements. In a related check of 14 measured bonds of H, O, Cl and I atoms to metals, r²SCAN+rVV10 overbound by a mean 12% (28% in the four with a halogen), where RPBE erred by 5%. RPBE has no dispersion term, so can put a state that dispersion binds, as it does a large adsorbed molecule, far too high. The methods' agreement is therefore also counted without it."], "members": [{"member": "F", "note": "One of its adsorbed product's ligands still sits in a hollow of the terrace.", "r²SCAN+rVV10": 4.99, "rev-vdW-DF2": 4.4, "RPBE": 2.71}, {"member": "Cl", "note": "One of its adsorbed product's ligands still sits in a hollow of the terrace.", "r²SCAN+rVV10": 6.08, "rev-vdW-DF2": 5.43, "RPBE": 3.35}], "agreement": {"margin": 0.03, "all methods but RPBE": {"on_each_member's_sign": {"agree": 2, "disagree": 0}, "on_each_pair's_order": {"agree": 1, "disagree": 0}}, "all methods": {"on_each_member's_sign": {"agree": 2, "disagree": 0}, "on_each_pair's_order": {"agree": 1, "disagree": 0}}, "rev-vdW-DF2 against r²SCAN+rVV10": {"on_each_member's_sign": {"agree": 2, "disagree": 0}, "on_each_pair's_order": {"agree": 1, "disagree": 0}, "mean_difference": -0.62, "mean_absolute_difference_as_percent_of_the_mean_size": 11.2, "mean_absolute_difference_in_changes_between_members_as_percent_of_their_mean_size": 5.5}, "RPBE against r²SCAN+rVV10": {"on_each_member's_sign": {"agree": 2, "disagree": 0}, "on_each_pair's_order": {"agree": 1, "disagree": 0}, "mean_difference": -2.5, "mean_absolute_difference_as_percent_of_the_mean_size": 45.3, "mean_absolute_difference_in_changes_between_members_as_percent_of_their_mean_size": 41.3}}}]}